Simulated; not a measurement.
{"formula": "NbNi5Zn2", "space_group": "I4/mmm", "property": "electric field gradients and quadrupole couplings", "method": {"name": "r²SCAN", "program": "our DFT code", "known_error": "In our tests on 74 crystals, 83 quadrupole couplings of various elements lay typically 10% from the measured ones, and within 25% four times in five, though small ones can be far off."}, "notes": ["The gradients are for atoms at rest. Vzz is the tensor's principal value of largest size. A coupling is the size of eQVzz/h, for the isotope's tabulated quadrupole moment Q (Stone, IAEA, INDC(NDS)-0833, 2021). A site's number counts its element's sites in the structure's order."], "caution": "Some of these results are doubtful; see the notes after them.", "values": {"sites": {"Nb": {"Vzz_1e21_V_per_m2": -0.37, "asymmetry": 0.0, "Vzz_axis": "along c", "isotope": "93Nb", "quadrupole_coupling_size_MHz": 2.84, "highest_NQR_line_MHz": 0.473}, "Ni1": {"Vzz_1e21_V_per_m2": -5.22, "asymmetry": 0.0, "isotope": "61Ni", "quadrupole_coupling_size_MHz": 20.4, "highest_NQR_line_MHz": 10.2}, "Ni2": {"Vzz_1e21_V_per_m2": -2.06, "asymmetry": 0.52, "isotope": "61Ni", "quadrupole_coupling_size_MHz": 8.07, "highest_NQR_line_MHz": 4.21}, "Zn": {"Vzz_1e21_V_per_m2": -1.98, "asymmetry": 0.0, "isotope": "67Zn", "quadrupole_coupling_size_MHz": 5.83, "highest_NQR_line_MHz": 1.75}}}, "structure": {"cell": {"a": 3.67, "c": 14.041}, "sites": [["Nb", "2a", 0, 0, 0], ["Ni", "2b", 0, 0, 0.5], ["Ni", "8g", 0, 0.5, 0.1262], ["Zn", "4e", 0, 0, 0.2527]], "relaxed_in": "r²SCAN", "starting_structure": "a calculated one from the Alexandria database"}, "ground_state": {"method": "r²SCAN", "program": "our DFT code", "energy_above_hull_meV_per_atom": 0, "magnetic_order": "none"}, "notes_on_the_results": {"notes": ["At Nb, a coarser mesh of k-points changes the gradient by 8%.", "By Löwdin's projections, Nb's d orbitals hold 4.48 electrons, and dxy + dx²−y² − (dxz + dyz)/2 − dz² is −0.05, with z along the axis of Vzz. These counts move charge from anions to cations, so they compare only between sites with like neighbours, and to about 0.03 electron. A positive imbalance makes Vzz more positive, but uneven p orbitals, which aren't counted, often outweigh it.", "The gradient at Ni1 and Ni2 is less sure than the known error says. In our repeats of gradients over 0.3 × 10²¹ V/m² that passed our other checks, our DFT code's and VASP's sizes differed by over a quarter at 17 of 48 sites of Ni and 12 of 44 of Ir, against 4% of all others.", "At Ni1, Ni2 and Zn, a coarser mesh of k-points may change the gradient by up to a quarter, or by 0.04 × 10²¹ V/m² where it is small."]}, "run_times": {"this_property": ["Our DFT code, r²SCAN single point with electric field gradients (8 atoms, 4,096 k-points): 19 s on 16 vCPUs (AMD EPYC).", "Our DFT code, r²SCAN single point with electric field gradients (8 atoms, 1,944 k-points): 30 s on 4 vCPUs (AMD EPYC).", "Our DFT code, r²SCAN single point (8 atoms, 1,125 k-points): 25 s on 4 vCPUs (AMD EPYC).", "Together these used 8.7 vCPU-minutes."]}}